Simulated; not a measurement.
{"formula": "PtS2", "space_group": "P-3m1", "property": "the paramagnet's gap, local moments and mass enhancement, from its d electrons' repulsion", "method": {"name": "DFT+DMFT, starting from the crystal as relaxed in r²SCAN+rVV10", "program": "w2dynamics 1.1.5; Quantum ESPRESSO 7.5; TRIQS 4.0.2", "settings": {"double_counting": "fixed", "bands": "pbesol", "kelvin": 600, "anion_u": true}, "run_in": "PBEsol+DMFT at 600 K with a fixed double counting", "by_quantity": ["band gap: PBEsol+DMFT at 600 K with a fixed double counting, paramagnetic"], "in_general": "Dynamical mean-field theory solves open d shells' density–density repulsion by quantum Monte Carlo, without magnetic order, spin–orbit coupling or correlations between atoms. It starts from DFT, with a fixed U lowering anions' p levels. U is from linear response (±0.5 eV), and J 70% of the atom's. Gaps are mostly within 1 eV of measurement (Fe₂O₃'s is nearly doubled), γ within about threefold. Some Mott insulators stay metallic. This calculation starts from PBEsol's bands. In our tests its gaps on r²SCAN's and PBEsol's bands differed by up to about 0.8 eV, either way. On r²SCAN's its γ was lower in 9 of 10 metals, typically by 15%, and so further below measurement in 8. On r²SCAN's bands over a third of the high-spin oxides of Mn, Fe and Co didn't settle, and so got no values. On PBEsol's, the fluoride MnF₂'s gap is 2 to 4 eV too narrow. Quantum ESPRESSO gives the bands and U. TRIQS gives the orbitals and lattice sums, and w2dynamics the Monte Carlo, which TRIQS repeats. Our own scripts run the loop, fit the self-energy, and derive gaps, masses and γ.", "caveats": ["A broad band may give none, though it holds many states. The gap is found from a self-energy that is continued from imaginary frequencies, so gaps that differ by under about 0.4 eV may differ only by noise.", "Hund's coupling, the double counting and the use of a U on anions were chosen here to suit measured gaps, masses and heat capacities, perhaps including this crystal's."]}, "structure": {"cell": {"a": 3.552, "c": 5.127}, "sites": [["Pt", "1a", 0, 0, 0], ["S", "2d", "1/3", "2/3", 0.2391]], "relaxed_in": "r²SCAN+rVV10", "starting_structure": "a measured one from the Crystallography Open Database"}, "values": {"paramagnet's_state_by_DMFT_(insulator_semimetal_bad_metal_damped_metal_or_Fermi_liquid)": "insulator", "paramagnet's_gap_by_DMFT_in_eV": 0.8, "magnetic_ions'_share_of_the_states_at_the_poorer_edge_of_the_gap_by_DMFT_taken_as_0_if_there_is_no_gap_or_a_wide_band_sets_it_in_%": 0, "mass_enhancement_by_DMFT": null, "electronic_heat_capacity_coefficient_γ_by_DMFT_per_formula_unit_in_mJ/(mol_K²)": null, "paramagnet's_largest_lasting_local_moment_along_one_axis_by_DMFT_in_μB": 0.0, "largest_instantaneous_local_moment_along_one_axis_by_DMFT_in_μB": 1.08}, "notes_on_the_results": {"notes": ["DFT+DMFT of the paramagnet at 600 K, by w2dynamics and TRIQS on Quantum ESPRESSO's PBEsol bands without spin. The p levels are lowered by a fixed U, from linear response in other compounds: 3 eV on S. The d shells have U from linear response and J at 70% of the free atom's: 4.5 and 0.64 eV for Pt. Spin–orbit coupling is left out, though in Pt it can decide the state. The double counting is fixed at the bands' own d counts, which holds the shells near those, in place of the density's feedback.", "The paramagnet is an insulator, with a gap of 0.8 eV, where the bands have a gap of 0.8 eV. In their nearest 0.5 eV, the main bodies of states are 15% Pt d on the filled side and 41% Pt d on the empty one.", "Pt's d shell holds 8.48 electrons with its share of the bonds (8.44 in the bands), and that number fluctuates by ±0.83. Electrons in each orbital, lowest level first (x lies along a, and z at right angles to a and b): t₂g 1.97 × 2; t₂g (dz²) 1.97; eg 1.28 × 2.", "Pt's moment is 1.08 μB at any instant, as a root mean square along one axis, and 0.02 μB of that lasts rather than being screened. Its d states peak at about −5.9, −4.4, −3.4 and +1.5 eV from the middle of the gap. Peaks that lie over 1 eV away are rough, and may merge. A broad band may give none, though it holds many states. The gap is found from a self-energy that is continued from imaginary frequencies, so gaps that differ by under about 0.4 eV may differ only by noise."]}, "run_times": {"this_calculation": ["Quantum ESPRESSO, DFPT@PBEsol linear-response Hubbard U with its ground state (3 atoms, 1 perturbed atom, coarse k- and q-meshes): 17 s on 16 vCPUs (Intel Xeon)."]}}